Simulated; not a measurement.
{"formula": "Na2InTiS4", "space_group": "P2/m", "property": "band gap", "method": {"name": "HSE06, without phonons or spin–orbit coupling", "program": "dft", "known_error": "In our tests on 44 magnetic insulators of 3d metals, HSE06 missed the measured gap, mostly an edge of absorption, by 0.7 eV on average, and was usually too wide."}, "notes": ["Whether the gap is direct is judged in the zone of the magnetic cell, which is 4 times as large as the crystal's primitive cell and folds its bands.", "HSE06 can hold up moments and open a false gap in a compound that is really a metal, as many with one d electron or a mixed valence are.", "HSE06 with spin–orbit coupling isn't set up here for magnets.", "Spin–orbit coupling, which is left out, may change this gap.", "The remaining notes are on the crystal's structure and ground state.", "r²SCAN can choose the wrong magnetic order, or give one to a crystal that really has none."], "caution": "The crystal's structure or ground state is in some doubt; see the notes after the results.", "values": {"band_gap_eV": 1.73, "gap_type": "indirect, but nearly direct", "least_direct_gap_eV": 1.74, "band_gap_with_spin_orbit_eV": null, "sizes_of_the_largest_moments_within_atomic_spheres_μB": {"Ti": 0.82}}, "structure": {"cell": {"a": 6.578, "b": 3.714, "c": 6.901, "beta": 108.36}, "sites": [["Na", "1a", 0, 0, 0], ["Na", "1e", 0.5, 0.5, 0], ["In", "1f", 0, 0.5, 0.5], ["Ti", "1g", 0.5, 0, 0.5], ["S", "2m", 0.2493, 0, 0.7156], ["S", "2n", 0.274, 0.5, 0.2862]], "relaxed_in": "r²SCAN", "starting_structure": "a calculated one from the Alexandria database"}, "ground_state": {"method": "r²SCAN", "program": "dft", "energy_above_hull_meV_per_atom": 31, "band_gap_eV": 0.11, "magnetic_order": "antiferromagnetic"}, "notes_on_the_results": {"notes": ["The remaining notes are on the crystal's structure and ground state.", "Calculated moments can open a gap as narrow as this crystal's in one that is really a metal, as r²SCAN's do in TaSe₂, though a real gap may also be wider."]}, "run_times": {"this_property": ["HSE06 single point with band energies, 2 runs (32 atoms, 12 k-points, bands at 5 k-points, spin-polarised): 59 s to 2.2 min each on 16 vCPUs (Intel Xeon)."]}}